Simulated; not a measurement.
{"formula": "Ba4PtCuZn2", "space_group": "P-6m2", "property": "magnetic moments under pressure", "method": {"name": "r²SCAN+rVV10, from cells of slightly less and more volume with the shape and atoms relaxed, at 0 K", "program": "dft", "known_error": "In our tests of r²SCAN on three strongly magnetic metals, the net moment's fall with pressure was within 12% of the measured one in two of them, but three times too small in YFe₂, and in 29 crystals whose d ln m/d ln V was 1 or more, another meta-GGA found no magnetic order in half, and typically differed by a factor of two in the rest."}, "notes": ["Its molecules, chains or layers are only weakly bound to one another, so the modulus, and any slope per GPa, is rough.", "The values leave out spin–orbit coupling."], "caution": "Some of these results are doubtful; see the notes after them.", "values": {"log_moment_slope_with_log_volume": -6.44, "hydrostatic_bulk_modulus_GPa": 14.1}, "structure": {"cell": {"a": 4.507, "c": 16.619}, "sites": [["Ba", "2g", 0, 0, 0.3731], ["Ba", "2h", "1/3", "2/3", 0.126], ["Pt", "1e", "2/3", "1/3", 0], ["Cu", "1f", "2/3", "1/3", 0.5], ["Zn", "1a", 0, 0, 0], ["Zn", "1d", "1/3", "2/3", 0.5]], "relaxed_in": "r²SCAN+rVV10", "starting_structure": "a calculated one from the Open Quantum Materials Database"}, "ground_state": {"method": "r²SCAN+rVV10", "program": "dft", "energy_above_hull_meV_per_atom": 22, "magnetic_order": "ferromagnetic", "kind_of_order_is_decided_in_this_method": false}, "notes_on_the_results": {"notes": ["With 2% less and more volume (steps of 0.02 in ln V), and the shape and atoms relaxed, in the same magnetic order, the pressure changes by +0.28 and −0.28 GPa, which is a bulk modulus of 14.1 GPa. Each 1% of volume changes a by 0.14% and c by 0.72%.", "The integral of the spin density's size, which is 0.13 μB per atom, changes by +13.75% when squeezed and by −12.03% when stretched, so d ln m/d ln V is −6.44. The net moment changes by +0.025 and −0.051 μB per formula unit.", "Its elastic constants give a hydrostatic bulk modulus of 12.3 GPa instead, so the modulus and any slopes are rough.", "The remaining notes are on the crystal's structure and ground state.", "The magnetic order is undecided, since a rougher run with opposed spins, which are slight within the atomic spheres, ended near or below parallel spins and wasn't followed up. DFT often gives a metal weak moments that the real one lacks, so this one's may not be real."]}, "run_times": {"this_property": ["r²SCAN+rVV10 relaxation in a fixed cell, 7 runs (8 atoms, 363 k-points, spin-polarised): from 24 s (1 step) to 79 s (4 steps) on 16 vCPUs (AMD EPYC), summing to 5.8 min."]}}